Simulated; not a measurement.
{"formula": "ZnTi4N2S", "space_group": "P-6m2", "property": "electric field gradients and quadrupole couplings", "method": {"name": "r²SCAN", "program": "dft", "known_error": "In our tests on 74 crystals, 83 quadrupole couplings of various elements lay typically 10% from the measured ones, and within 25% four times in five, though small ones can be far off."}, "notes": ["The gradients are for atoms at rest. Vzz is the tensor's principal value of largest size. A coupling is the size of eQVzz/h, for the isotope's tabulated quadrupole moment Q (Stone, IAEA, INDC(NDS)-0833, 2021). A site's number counts its element's sites in the structure's order."], "caution": "Some of these results are doubtful; see the notes after them.", "values": {"sites": {"Zn": {"Vzz_1e21_V_per_m2": -9.6, "asymmetry": 0.0, "isotope": "67Zn", "quadrupole_coupling_size_MHz": 28.3, "highest_NQR_line_MHz": 8.5}, "Ti1": {"Vzz_1e21_V_per_m2": 0.19, "asymmetry": 0.0, "isotope": "49Ti", "quadrupole_coupling_size_MHz": 1.12, "highest_NQR_line_MHz": 0.24}, "Ti2": {"Vzz_1e21_V_per_m2": 1.74, "asymmetry": 0.0, "isotope": "49Ti", "quadrupole_coupling_size_MHz": 10.4, "highest_NQR_line_MHz": 2.23}, "N": {"Vzz_1e21_V_per_m2": 0.1, "asymmetry": 0.0, "Vzz_axis": "along c", "isotope": "14N", "quadrupole_coupling_size_MHz": 0.049, "highest_NQR_line_MHz": 0.037}, "S": {"Vzz_1e21_V_per_m2": 3.57, "asymmetry": 0.0, "isotope": "33S", "quadrupole_coupling_size_MHz": 5.99, "highest_NQR_line_MHz": 2.99}}}, "structure": {"cell": {"a": 3.092, "c": 12.139}, "sites": [["Zn", "1a", 0, 0, 0], ["Ti", "2g", 0, 0, 0.3603], ["Ti", "2h", "1/3", "2/3", 0.1786], ["N", "2i", "2/3", "1/3", 0.2653], ["S", "1d", "1/3", "2/3", 0.5]], "relaxed_in": "r²SCAN", "starting_structure": "a calculated one from the Open Quantum Materials Database"}, "ground_state": {"method": "r²SCAN", "program": "dft", "energy_above_hull_meV_per_atom": 58, "magnetic_order": "none"}, "notes_on_the_results": {"notes": ["By Löwdin's projections, N's p orbital along the axis of Vzz holds 1.43 electrons, and the two across it 1.42 each on average. These counts move charge from anions to cations, so they compare only between sites with like neighbours, and to about 0.03 electron. In our tests an imbalance of under 0.2 electron followed the gradient poorly.", "At Zn, Ti1, Ti2 and S, a coarser mesh of k-points may change the gradient by up to a quarter, or by 0.04 × 10²¹ V/m² where it is small."]}, "run_times": {"this_property": ["r²SCAN single point with electric field gradients (8 atoms, 4,732 k-points): 16 s on 16 vCPUs (AMD EPYC).", "r²SCAN single point with electric field gradients (8 atoms, 2,646 k-points): 35 s on 4 vCPUs (AMD EPYC).", "r²SCAN single point (8 atoms, 1,024 k-points): 20 s on 4 vCPUs (AMD EPYC).", "Together these used 7.9 vCPU-minutes."]}}